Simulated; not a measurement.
{"formula": "YSnF7", "space_group": "P2_1", "property": "refractive index and optical absorption", "method": {"name": "r²SCAN by independent particles, moved to HSE06's gap, without excitons, local fields, phonons or spin–orbit coupling", "program": "dft", "known_error": "In our tests on 54 crystals with direct gaps over 1.2 eV, it missed the refractive index measured below the gap by 3% on average, while Abbe numbers were about a quarter too high, and absorption near the edge was often only half the measured."}, "notes": ["The onsets rest on HSE06's gap, which is too narrow in such halides, and leave out excitons, which lower a real edge and so take back part of that error. In our tests on five, that gap lay from 1.5 eV under the measured edge of absorption to 0.3 above it.", "The remaining notes are on the crystal's structure and ground state.", "A real form can lie above another if it is made at high pressure or temperature. DFT can also misrank two forms, as r²SCAN puts rutile above anatase, and hcp Co above bcc.", "The gap of a halide in r²SCAN is typically 25 to 35% too narrow, by our tests."], "caution": "The crystal's structure or ground state is in some doubt; see the notes after the results.", "structure": {"cell": {"a": 5.962, "b": 5.681, "c": 8.134, "beta": 102.74}, "sites": [["Y", "2a", 0.1563, 0, 0.1884], ["Sn", "2a", 0.3123, -0.0084, 0.7258], ["F", "2a", 0.0553, 0.2149, 0.706], ["F", "2a", 0.0384, 0.2972, 0.0192], ["F", "2a", 0.1074, 0.7143, 0.708], ["F", "2a", 0.2666, 0.9982, 0.4797], ["F", "2a", 0.3691, 0.991, 0.973], ["F", "2a", 0.4546, 0.7439, 0.2591], ["F", "2a", 0.4339, 0.2673, 0.2674]], "relaxed_in": "r²SCAN", "starting_structure": "a measured one from the Crystallography Open Database"}, "values": {"refractive_index_at_long_wavelengths": 1.45, "electronic_permittivity": 2.09, "refractive_index_at_589_nm": 1.45, "refractive_index_at_589_nm_by_polarisation": {"at 16° from a": 1.45, "along b": 1.45, "at 29° from c": 1.46}, "birefringence_at_long_wavelengths": 0.014, "birefringence_at_589_nm": 0.015, "abbe_number": 90, "onset_of_direct_absorption_at_1_per_μm_eV": 7.77, "onset_above_band_gap_eV": 0.27, "onset_of_direct_absorption_at_10_per_μm_eV": 8.69, "direct_absorption_at_589_nm_per_μm": 0, "efficiency_of_an_ideal_solar_cell_0.5_μm_thick_by_direct_absorption_percent": 0.0}, "ground_state": {"method": "r²SCAN", "program": "dft", "energy_above_hull_meV_per_atom": 8, "magnetic_order": "none"}, "notes_on_the_results": {"notes": ["Every transition is moved up by 1.44 eV, which makes the least direct gap 7.50 eV, as in HSE06. That is also its band gap.", "The transition across r²SCAN's least direct gap, at Γ, is weak: its Kane energy 2|p|²/m is 0.07 eV, as a mean over polarisations. The first transition at that point whose mean Kane energy is 1 eV or more lies 1.18 eV higher.", "Some polarisation reaches 1 per μm at 7.65 eV, and at 8.15 eV all of them do, a spread of 0.49 eV. The first polarisation lies at 36° from c and the last along b, 90° apart.", "Up to 15 eV, the mean ε₂, smoothed, has peaks of 1.1 at 9.2 eV, 3.2 at 11.8 eV and 2.6 at 13.2 eV.", "The remaining notes are on the crystal's structure and ground state.", "The crystal lies 8 meV per atom above another structure of this formula, one from the Materials Project in space group P2_1/c."]}, "run_times": {"this_property": ["HSE06 single point (18 atoms, 24 k-points): 16 s on 16 vCPUs (AMD EPYC).", "r²SCAN single point with independent-particle optics, 2 runs (18 atoms, 60 k-points): 36 s (1 k-point for the optics, 49 empty bands) and 5.9 min (71 empty bands) on 4 vCPUs (AMD EPYC).", "Together these used 30 vCPU-minutes."]}}